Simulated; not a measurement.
{"formula": "KCdAsCl6", "space_group": "P312", "property": "electric field gradients and quadrupole couplings", "method": {"name": "r²SCAN+rVV10", "program": "dft", "known_error": "In our tests on 74 crystals, 83 quadrupole couplings of various elements lay typically 10% from the measured ones, and within 25% four times in five, though small ones can be far off."}, "notes": ["The gradients are for atoms at rest. Vzz is the tensor's principal value of largest size. A coupling is the size of eQVzz/h, for the isotope's tabulated quadrupole moment Q (Stone, IAEA, INDC(NDS)-0833, 2021).", "The remaining notes are on the crystal's structure and ground state.", "The gap of a halide in r²SCAN+rVV10 is typically 25 to 35% too narrow, by our tests."], "caution": "Some of these results are doubtful; see the notes after them.", "values": {"sites": {"K": {"Vzz_1e21_V_per_m2": -0.55, "asymmetry": 0.0, "isotope": "39K", "quadrupole_coupling_size_MHz": 0.8, "highest_NQR_line_MHz": 0.4}, "Cd": {"Vzz_1e21_V_per_m2": 1.09, "asymmetry": 0.0}, "As": {"Vzz_1e21_V_per_m2": 0.123, "asymmetry": 0.0, "isotope": "75As", "quadrupole_coupling_size_MHz": 0.926, "highest_NQR_line_MHz": 0.463}, "Cl": {"Vzz_1e21_V_per_m2": 11.1, "asymmetry": 0.9, "Vzz_axis": "towards a neighbouring As", "isotope": "35Cl", "quadrupole_coupling_size_MHz": 22.0, "highest_NQR_line_MHz": 12.4}}}, "structure": {"cell": {"a": 6.651, "c": 6.63}, "sites": [["K", "1a", 0, 0, 0], ["Cd", "1d", "1/3", "2/3", 0.5], ["As", "1f", "2/3", "1/3", 0.5], ["Cl", "6l", 0.3766, 0.0133, 0.2789]], "relaxed_in": "r²SCAN+rVV10", "starting_structure": "a calculated one from the Alexandria database"}, "ground_state": {"method": "r²SCAN+rVV10", "program": "dft", "energy_above_hull_meV_per_atom": 65, "magnetic_order": "none"}, "notes_on_the_results": {"notes": ["By Löwdin's projections, Cl's p orbital along the axis of Vzz holds 1.68 electrons, and the two across it 1.92 each on average. These counts move charge from anions to cations, so they compare only between sites with like neighbours, and to about 0.03 electron. In our tests such counts followed large changes of a gradient, but not always those of about 10%.", "Where the asymmetry is near 1, Vzz's sign and axis say little."]}, "run_times": {"this_property": ["r²SCAN+rVV10 single point with electric field gradients (9 atoms, 192 k-points): 38 s on 4 vCPUs (Intel Xeon).", "r²SCAN+rVV10 single point (9 atoms, 192 k-points): 52 s on 4 vCPUs (Intel Xeon).", "Together these used 6.0 vCPU-minutes."]}}